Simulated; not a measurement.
{"formula": "HfO2", "space_group": "P4_2/nmc", "property": "a dopant's or impurity's charge states, levels and formation energy", "of": {"defect": "Cd on Hf's site"}, "series": ["Guests on Hf's site in HfO2 (P4_2/nmc)", "Cd on Hf's site in different crystals"], "results": {"r²SCAN": {"method": {"name": "r²SCAN supercell at one k-point, searched from several starting structures in PBEsol, corrected for its size, and set against HSE06's band edges, with the energies of the states that are stable or nearly so from a larger supercell of 144 atoms", "program": "VASP 6.6.1 for the supercells and the alignment of the band edges, and our DFT code for the host's permittivities, gap in HSE06 and competing phases, with our own scripts for the search, the relaxations and the size correction", "known_error": "As it's run here, against 16 measured levels of s and p elements on a site (12 in Si or Ge), this method was 0.09 eV off on average, or 7% of the gap (34% at worst), where guessing mid-gap is 31% off. That passed our mark. It gave no value for 2 more. The tests of the method as it's run here weren't blind: the calculation, and our rules for which values count, were refined after results on those cases had been seen, though nothing was fitted to them. Formation energies were checked only for 8 interstitial 3d metals in Si, and were 0.43 eV (16%) from measured ones on average, and mostly too low.", "formation_energies": "They are VASP's, all lowered by 0.20 eV, which is our DFT code's difference from it on single points at a charge of −2, each with its own elements. That is because VASP's PAW files here are lighter."}, "values": {"host_band_gap_in_HSE06_eV": 6.37, "stable_charges": [0, -2], "further_charges_may_be_stable": true, "transition_levels": [{"charges": "0/-2", "above_valence_band_eV": 1.42, "below_conduction_band_eV": 4.94}], "formation_energy_with_fermi_level_at_valence_band_top_eV": {"0": 2.97, "-1": 4.89, "-2": 5.82}, "formation_energy_with_fermi_level_in_mid_gap_eV": null, "growth_for_these_energies": {"favours_the_defect": "most", "chemical_potentials_from_elements_at_0_K_eV": {"Cd": -1.47, "Hf": -9.07}, "in_equilibrium_with": ["O₂ gas at 1000 K and 1 bar", "solid CdHfO₃ from the Materials Project"]}, "capture_of_a_carrier": {"charge_before": 0, "captures": "electron", "zero_phonon_line_eV": 4.45, "relaxation_energy_eV": 3.61, "huang_rhys_factor": null, "classical_barrier_to_nonradiative_capture_eV": 0.05, "emission_peak_if_radiative_eV": null, "emission_width_at_300_K_eV": null}}, "bader_charges": {"method": "Bader's partition of r²SCAN's density in our DFT code, on VASP's structures and spins, in units of e. They are usually much smaller than formal charges.", "by_the_cell's_charge": {"0": {"guest": 1.39, "atom_that_it_replaces": 2.74, "nearest_neighbours": [{"element": "O", "count": 7, "mean_charge": -1.27, "in_the_perfect_crystal": -1.37}]}, "−2": {"guest": 1.36, "atom_that_it_replaces": 2.74, "nearest_neighbours": [{"element": "O", "count": 8, "mean_charge": -1.37, "in_the_perfect_crystal": -1.37}]}}}, "second_code": {"method": "Our DFT code repeated the stable states in r²SCAN as single points on VASP's structures and spins, with its own PAW files and its own energies of the elements. It then searched each for a lower electronic state, with the spin free and the atoms held. The structures, the band edges, any change in a larger supercell and any hydrogen-like estimate are taken from the first calculation, so those aren't checked.", "levels_above_valence_band": {"(0/−2)": {"VASP_eV": 1.42, "dft_eV": 1.42, "difference_as_percent_of_the_gap": 0.0}}, "search_by_charge": {"0": "It found no state more than 0.05 eV lower.", "−2": "It found no state more than 0.05 eV lower."}}, "g0w0": {"method": "Our DFT code ran G₀W₀ from r²SCAN, without spin–orbit coupling, on the host's own cell, with a k-mesh of 4×4×3, and on the defect's closed shells, with the supercell's 60 sites and one k-point. A closed shell's quasiparticle gives the level with the atoms held, and our own code corrects that for the cell's size, taking its charge as a point. VASP's energy of the relaxation that follows is added where an electron leaves, and subtracted where one arrives. A level that takes several electrons at once is the mean of its steps. These levels weren't converged in the cell's size or checked against measurements, and a d or f level can depend strongly on the functional from which G₀W₀ starts.", "host's_gap_eV": 6.73, "levels": {"(0/−2)": {"r²SCAN's_level_as_percent_of_HSE06's_gap": 22, "G₀W₀'s_level_above_its_valence_band_eV": 1.46, "as_percent_of_its_gap": 22, "steps": [{"from_charge": 0, "to_charge": -1, "G₀W₀'s_level_with_the_atoms_held_eV": 6.08, "r²SCAN's_relaxation_energy_eV": 3.61, "change_in_a_larger_supercell_eV": -0.08}, {"from_charge": -2, "to_charge": -1, "G₀W₀'s_level_with_the_atoms_held_eV": -0.01, "r²SCAN's_relaxation_energy_eV": 0.49, "change_in_a_larger_supercell_eV": 0.06}]}}}}, "HSE06": {"method": {"name": "HSE06 supercell at one k-point, with the atoms relaxed from where r²SCAN left them after a search in PBEsol, and corrected for its size, with r²SCAN's changes of energy in a larger supercell of 144 atoms", "program": "Our DFT code, after the semilocal runs in VASP 6.6.1, with our own scripts for the search, the relaxations and the size correction", "known_error": "As it's run here, against 18 measured levels of s and p elements on a site (13 in Si or Ge), this method was 0.08 eV off on average, or 9% of the gap (36% at worst), and mostly too high, where guessing mid-gap is 32% off. That passed our mark. The tests of the method as it's run here weren't blind: the calculation, and our rules for which values count, were refined after results on those cases had been seen, though nothing was fitted to them."}, "values": {"host_band_gap_eV": 6.33, "stable_charges": [0, -2], "further_charges_may_be_stable": true, "transition_levels": [{"charges": "0/-2", "above_valence_band_eV": 1.57, "below_conduction_band_eV": 4.77}]}}, "DD-RSH-CAM": {"method": {"name": "DD-RSH-CAM supercell at one k-point, with the atoms relaxed from where r²SCAN left them after a search in PBEsol, and corrected for its size, with r²SCAN's changes of energy in a larger supercell of 144 atoms", "program": "Our DFT code, after the semilocal runs in VASP 6.6.1, with our own scripts for the search, the relaxations and the size correction", "known_error": "As it's run here, against 16 measured levels of s and p elements on a site (13 in Si or Ge), this method was 0.10 eV off on average, or 10% of the gap (42% at worst), and mostly too high, where guessing mid-gap is 31% off. That passed our mark. It gave no value for 2 more. The tests of the method as it's run here weren't blind: the calculation, and our rules for which values count, were refined after results on those cases had been seen, though nothing was fitted to them."}, "values": {"host_band_gap_eV": 7.35, "stable_charges": [0, -2], "further_charges_may_be_stable": true, "transition_levels": [{"charges": "0/-2", "above_valence_band_eV": 2.22, "below_conduction_band_eV": 5.13}]}}}, "explaining_quantities": {"about": "These are for the first supercell, and the charges that came out stable, except those whose energy is only an estimate. Each functional relaxes from the last one's structure, and stops once it's predicted to gain under 8 meV more (16 in r²SCAN, after its first step), so distances may be a few hundredths of an Å off its own minimum, or still the last one's. One k-point can split bonds that should be equal, by as much as 6% for a soft centre in a narrow gap, and so a splitting of that size doesn't show a real distortion. A guest's move off its site may be false too. Orbitals are Kohn–Sham ones at the supercell's one k-point, which misses the band edges, and count from that functional's own valence-band top with no correction for the cell's charge, so they aren't transition levels. The nearest atoms needn't all be bonded.", "host_band_edges_on_r²SCAN's_structure_with_the_mean_potentials_aligned": {"r²SCAN": {"valence_band_top_eV": 0.0, "conduction_band_bottom_eV": 5.25}, "HSE06": {"valence_band_top_eV": -0.68, "conduction_band_bottom_eV": 5.68}}, "host_static_permittivity_in_r²SCAN_principal_values": [16.7, 175.3, 175.3], "r²SCAN": {"moments_and_shares": "within VASP's atomic spheres", "nearest_atoms_of_the_replaced_atom_Å": {"O": [2.05, 2.05, 2.05, 2.05, 2.39, 2.39, 2.39, 2.39]}, "by_charge": {"0": {"nearest_atoms_Å": {"O": [2.22, 2.25, 2.25, 2.26, 2.47, 2.47, 2.48, 2.73]}, "guest_off_its_site_Å": 0.13, "largest_move_of_a_host_atom_Å": 1.18, "the_cell's_moment_μB": 0, "highest_filled_orbital": {"eV": 0.03, "percent_on_the_guest": 2}, "lowest_empty_orbital": {"eV": 4.25, "percent_on_the_guest": 2}}, "-2": {"no_atom_moved_in_this_functional": true, "nearest_atoms_Å": {"O": [2.23, 2.23, 2.24, 2.23, 2.54, 2.55, 2.55, 2.55]}, "guest_off_its_site_Å": 0.0, "largest_move_of_a_host_atom_Å": 0.19, "the_cell's_moment_μB": 0, "highest_filled_orbital": {"eV": -0.02, "percent_on_the_guest": 8}, "lowest_empty_orbital": {"eV": 5.41, "percent_on_the_guest": 3}}}}, "HSE06": {"moments_and_shares": "Hirshfeld's and Voronoi's, in our DFT code", "nearest_atoms_of_the_replaced_atom_Å": {"O": [2.06, 2.06, 2.06, 2.07, 2.38, 2.38, 2.38, 2.38]}, "by_charge": {"0": {"nearest_atoms_Å": {"O": [2.25, 2.25, 2.26, 2.45, 2.46, 2.46, 2.71]}, "guest_off_its_site_Å": 0.13, "largest_move_of_a_host_atom_Å": 1.23, "the_cell's_moment_μB": 0, "highest_filled_orbital": {"eV": 0.02, "percent_on_the_guest": 2}, "lowest_empty_orbital": {"eV": 6.09, "percent_on_the_guest": 2}}, "-2": {"nearest_atoms_Å": {"O": [2.23, 2.23, 2.23, 2.23, 2.52, 2.52, 2.52, 2.52]}, "guest_off_its_site_Å": 0.01, "largest_move_of_a_host_atom_Å": 0.18, "the_cell's_moment_μB": 0, "highest_filled_orbital": {"eV": -0.01, "percent_on_the_guest": 4}, "lowest_empty_orbital": {"eV": 6.53, "percent_on_the_guest": 5}}}}, "DD-RSH-CAM": {"moments_and_shares": "Hirshfeld's and Voronoi's, in our DFT code", "nearest_atoms_of_the_replaced_atom_Å": {"O": [2.06, 2.06, 2.06, 2.06, 2.38, 2.38, 2.38, 2.39]}, "by_charge": {"0": {"nearest_atoms_Å": {"O": [2.22, 2.25, 2.26, 2.26, 2.45, 2.46, 2.47, 2.71]}, "guest_off_its_site_Å": 0.13, "largest_move_of_a_host_atom_Å": 1.24, "the_cell's_moment_μB": 0, "highest_filled_orbital": {"eV": -0.01, "percent_on_the_guest": 1}, "lowest_empty_orbital": {"eV": 7.25, "percent_on_the_guest": 3}}, "-2": {"nearest_atoms_Å": {"O": [2.23, 2.24, 2.24, 2.24, 2.52, 2.52, 2.52, 2.52]}, "guest_off_its_site_Å": 0.0, "largest_move_of_a_host_atom_Å": 0.18, "the_cell's_moment_μB": 0, "highest_filled_orbital": {"eV": -0.07, "percent_on_the_guest": 1}, "lowest_empty_orbital": {"eV": 7.54, "percent_on_the_guest": 5}}}}}, "structure": {"host": {"relaxed_in": "r²SCAN", "relaxed_by": "our DFT code", "origin_choice": 2, "cell": {"a": 3.576, "c": 5.202}, "sites": [["Hf", "2a", 0.75, 0.25, 0.75], ["O", "4d", 0.25, 0.25, 0.0538]], "starting_structure": "a calculated one from the Materials Project"}, "defect_in_r²SCAN": {"supercell_vectors_Å": [[3.576, 7.153, -5.202], [3.576, 7.153, 5.202], [7.153, -3.576, -5.202]], "the_16_nearest_atoms_from_the_guest_by_charge_Å": {"0": [["O", -0.2, 1.87, 1.19], ["O", -2.02, -0.13, -0.98], ["O", -0.16, -1.9, 1.21], ["O", 1.92, 0.09, -1.2], ["O", 1.89, -0.09, 1.59], ["O", -0.1, -1.9, -1.57], ["O", -0.06, 1.93, -1.55], ["O", -2.17, 0.05, 1.66], ["O", -2.05, -0.04, -2.46], ["Hf", 1.67, -1.6, -2.56], ["Hf", 1.56, 1.66, 2.64], ["Hf", -0.14, -3.48, -0.01], ["Hf", 3.48, -0.14, 0.09], ["Hf", -0.08, 3.54, 0.01], ["Hf", 1.67, 1.85, -2.66], ["Hf", 1.74, -1.9, 2.58]], "-2": [["O", -0.02, 1.91, 1.15], ["O", 0.01, -1.91, 1.16], ["O", -1.92, -0.01, -1.15], ["O", 1.91, 0.02, -1.15], ["O", 0.0, -1.95, -1.63], ["O", 1.95, 0.0, 1.64], ["O", 0.0, 1.96, -1.63], ["O", -1.96, 0.0, 1.64], ["Hf", -0.03, -3.53, -0.04], ["Hf", 3.54, -0.03, 0.05], ["Hf", 0.03, 3.54, -0.04], ["Hf", -3.54, 0.03, 0.05], ["Hf", 1.78, -1.71, -2.63], ["Hf", -1.78, 1.72, -2.63], ["Hf", -1.72, -1.78, 2.64], ["Hf", 1.72, 1.78, 2.64]]}}}, "notes": {"on all the methods": ["Charges from 0 to −2 were calculated, in a supercell of 60 atoms whose images lie 9.5 Å apart. There, at one mean-value k-point, away from Γ, VASP relaxed 64 defect structures with PBEsol, and then, with r²SCAN, the best at each charge that the defect held. A relaxation stops, often at its first step in the second functional, once it is predicted to gain under 4 meV more in the first or 8 meV in the second (16 after its first step), and that gain is counted. One that runs out of steps may have up to 50 meV left. The size correction (after Kumagai and Oba) uses a static permittivity of 17 to 175 by axis. Of the structures in PBEsol, 28 began from random distortions, at charges of 0, −1 and −2. Where PBEsol left other forms near the best there, the lowest few were relaxed in r²SCAN too. Next, one in PBEsol began from the best structure of a nearby charge. Last, at 0, ten in PBEsol began with two of the host's O atoms joined, which led to a lower state at a charge of 0. That stage, with its finds carried to nearby charges, lowered the first supercell's own state by 0.52 eV at 0.", "No charge more negative than −2 was calculated, so any level at which this Cd takes electrons into its own s shell is missing.", "This Cd has no valence electron left to give once the defect's charge is −2, so at 0 the further holes are on the host's atoms.", "Only the nearest neighbours are listed, so longer bonds may be left out.", "Every value leaves out spin–orbit coupling, which in r²SCAN hardly changes the host's gap.", "The host was relaxed with its symmetry kept. On a coarser k-mesh that both codes took, VASP's gap with the supercell's PAW files differs from our DFT code's in HSE06 by −0.059 eV (−0.9%), and in DD-RSH-CAM by −0.156 eV (−2.1%). The conduction-band bottom is set by our DFT code's gap, so depths below it from VASP's cells would change by as much against VASP's own.", "DD-RSH-CAM's share of exact exchange comes from the electronic permittivity in r²SCAN, and wasn't made self-consistent. Fitted to the screening in the random-phase approximation on r²SCAN's bands, its inverse range is 1.53 Å⁻¹.", "The search can still miss a lower structure. In 91 settled defects of a random sample, twelve further random starting structures at each charge that they held lowered the least energy at some Fermi level by over 0.1 eV in 11, in r²SCAN's first supercell. The median of those falls was 0.4 eV (17% of the gap), and the largest 1.9 eV. Counting unstable charges too, 27 of 424 states fell by over 0.1 eV. This record's values include no such further random structures.", "To scale any error here, 0.1 eV is 1.6% of this crystal's gap in HSE06. The tests and other runs of ours that the methods' notes cite mostly used earlier builds of the programs."], "on r²SCAN": ["Aligned by the mean electrostatic potential, HSE06's valence-band top lies 0.68 eV below r²SCAN's, and its conduction-band bottom 0.43 eV above r²SCAN's, whose gap is 5.25 eV with the supercell's settings. Unless it is said below, a deep level stays put while those edges move, so its depth changes by that edge's shift.", "With r²SCAN, VASP also relaxed the states that are stable or nearly so in a larger supercell, of 144 atoms whose images lie 12.6 Å apart, and corrected them likewise. That changed their energies by +0.08 eV at 0, −0.01 eV at −1 and +0.05 eV at −2. The results include those changes, while the structures and the relaxation that follows a capture are the first cell's. Any other charge takes the change of the nearest one that was repeated. Counting from the valence-band top, the first cell alone gave (0/−2) at 1.44 eV.", "The level (0/−2) takes more than one electron at once (negative U), and there the charge −1 lies 0.49 eV higher.", "At a charge of −2, it has 8 O at 2.23 to 2.55 Å, where Hf had 8 O at 2.06 to 2.39 Å. At a charge of 0, it has 7 O at 2.22 to 2.48 Å, where Hf had 8 O at 2.06 to 2.39 Å (of which 1 O is now 2.73 Å away), and one O atom has moved 1.2 Å towards the defect's site, and two O have formed a bond of 1.49 Å.", "At a charge of 0 the defect can capture an electron from the conduction-band bottom, which frees 4.45 eV. The atoms then move, by 8.1 amu^½ Å in mass-weighted distance, and give 3.61 eV to phonons, so the emission peaks at 0.84 eV. Of that relaxation, 0.37 eV is the correction for the cell's size, mostly for the ions' polarisation beyond it. The motion and its forces are only those within the cell. By the forces that set off that motion, the phonons' mean energy is 75 meV. That makes the band 1.22 eV wide at half its height in the cold, and 1.29 eV at 300 K. The two states' parabolas cross 0.05 eV up, which is the classical barrier to capture without light. Any error in HSE06's gap passes into these energies. This capture is at the level (0/−1), 1.92 eV above the valence-band top and 4.45 eV below the conduction-band bottom. That isn't among the levels above, since the state at a charge of −1 misses being stable by 0.49 eV where it comes nearest. In that state, with one unpaired electron and 81% of the atoms' spin on two O, it has 7 O at 2.20 to 2.49 Å, where Hf had 8 O at 2.06 to 2.39 Å (of which 1 O is now 2.82 Å away). Stiff modes rule the phonons' mean energy, and far softer ones the atoms' motion, so that Huang–Rhys factor can't be trusted. By these energies so much of what the capture frees goes to phonons that it would hardly give light, so its peak and width are only for information. The electron is taken from its band's edge, though by this method it first traps itself in this crystal, by 0.33 eV, which would lower the zero-phonon line by as much. In our tests of an earlier version of this method in GaN, emission peaks were 0.15 to 0.9 eV too low, or 4 to 26% of its gap.", "No run was made at a positive charge, since the search stops where PBEsol shows no level of the defect's own for more holes, so such a state isn't ruled out. The search stops at a charge of −2, though the defect may have room for more electrons. So a level may be missing, and the formation energy too high where the Fermi level is high. Runs beyond it were made, but some didn't settle or moved atoms too far out for this cell.", "These numbers aren't settled, and are only for information. In mid-gap the formation energy came out at −0.55 eV.", "O₂ is taken as no richer than at 1000 K and 1 bar, and all else is at 0 K. With the Fermi level less than 3.46 eV below the conduction-band bottom its energy is below zero, so it would form until it had pushed the Fermi level back.", "HSE06 often makes so wide a gap too narrow, by a few tenths of an eV or, in the widest, by over 2 eV, so levels may lie further from one edge or both than is given, and one just inside the true gap may be missed. The edges' error also passes into the formation energies of charged states, and of those with a shallow or localised carrier.", "The chemical potentials rest on energies at 0 K in r²SCAN, by our DFT code, of the elements, the host and any competing phases, each relaxed within its symmetry and searched for lower magnetic states in small cells. Those phases were picked from lists of known and predicted crystals by earlier calculations and learned potentials' estimates, so one may have been missed. Unmeasured cells that seem to be only the host with a little of the guest weren't counted.", "The potentials depend on a compound of which our lists have no measured structure. If it isn't really so stable, the defect would usually cost less.", "Between the charges 0 and −2 this Cd's Bader charge changes by only 0.03 e, so the carriers that make that difference probably lie mostly on the host's atoms."], "on HSE06": ["Our DFT code then relaxed the perfect cell and three of the defect's structures in HSE06, on the same lattice. The perfect cell's atoms moved by up to 0.02 Å, which gained 0.04 eV, and the defect's structures were given the same moves beforehand. The valence-band top and the gap of 6.33 eV are HSE06's by our DFT code for the crystal's own cell, whose atoms were relaxed likewise, but on a k-mesh and with its symmetry kept. That narrowed the gap by 0.03 eV.", "At each structure's end our DFT code searched for a lower electronic state, with the net spin free. The atoms were held in that search, so it can miss a state that is lower only once they have moved. For the states that count it found none more than 0.03 eV lower.", "With r²SCAN, VASP also relaxed the states that are stable or nearly so in a larger supercell, of 144 atoms whose images lie 12.6 Å apart, and corrected them likewise. That changed their energies by +0.08 eV at 0, −0.01 eV at −1 and +0.05 eV at −2. HSE06 wasn't run in that cell, and its energies at those charges are given the same changes. Any other charge takes the change of the nearest one that was repeated.", "As the Fermi level rises through the gap, the defect's charge goes from 0 to −2. (0/−2) lies 1.57 eV above the valence-band top and 4.77 eV below the conduction-band bottom. It takes more than one electron at once (negative U), and there the charge −1 lies 0.70 eV higher. No positive state was found to be stable in the gap.", "Counting from the valence-band top, the study from r²SCAN's energies, in HSE06's gap of 6.37 eV on r²SCAN's structure, has (0/−2) at 1.42 eV.", "At a charge of −2, it has 8 O at 2.23 to 2.52 Å, where Hf had 8 O at 2.07 to 2.38 Å.", "The defect's own relaxation in HSE06 gained 0.06 eV at 0, 0.06 eV at −1 and 0.01 eV at −2.", "No run was made at a positive charge, since the search stops where PBEsol shows no level of the defect's own for more holes, so such a state isn't ruled out. The search stops at a charge of −2, though the defect may have room for more electrons. So a level may be missing where the Fermi level is high. Runs beyond it were made, but some didn't settle or moved atoms too far out for this cell.", "HSE06 often makes so wide a gap too narrow, by a few tenths of an eV or, in the widest, by over 2 eV, so levels may lie further from one edge or both than is given, and one just inside the true gap may be missed."], "on DD-RSH-CAM": ["Our DFT code then relaxed the perfect cell and three of the defect's structures in DD-RSH-CAM, on the same lattice. The perfect cell's atoms moved by up to 0.02 Å, which gained 0.02 eV, and the defect's structures were given the same moves beforehand. The valence-band top and the gap of 7.35 eV are DD-RSH-CAM's by our DFT code for the crystal's own cell, whose atoms were relaxed likewise, but on a k-mesh and with its symmetry kept. That narrowed the gap by 0.01 eV. DD-RSH-CAM's share of exact exchange falls from 100% at short range to 21% at long range, which is the inverse of the crystal's electronic permittivity, and is half way between at 0.3 Å. Where a band edge is made of d levels whose shell isn't full, DD-RSH-CAM's gap can be far too wide: by 1 to 3 eV in the monoxides from MnO to NiO (Liu et al., 2020, J. Phys.: Condens. Matter 32, 015502). In our tests it is 0.7 eV too wide in TiO₂, whose shell is empty, and in LiCoO₂, whose cobalt has no moment, it is 6.5 eV where HSE06 gives 4.2.", "At each structure's end our DFT code searched for a lower electronic state, with the net spin free. The atoms were held in that search, so it can miss a state that is lower only once they have moved. For the states that count it found none more than 0.03 eV lower.", "With r²SCAN, VASP also relaxed the states that are stable or nearly so in a larger supercell, of 144 atoms whose images lie 12.6 Å apart, and corrected them likewise. That changed their energies by +0.08 eV at 0, −0.01 eV at −1 and +0.05 eV at −2. DD-RSH-CAM wasn't run in that cell, and its energies at those charges are given the same changes. Any other charge takes the change of the nearest one that was repeated.", "As the Fermi level rises through the gap, the defect's charge goes from 0 to −2. (0/−2) lies 2.22 eV above the valence-band top and 5.13 eV below the conduction-band bottom. It takes more than one electron at once (negative U), and there the charge −1 lies 0.68 eV higher. No positive state was found to be stable in the gap.", "Counting from the valence-band top, the study from r²SCAN's energies, in HSE06's gap of 6.4 eV, has (0/−2) at 1.42 eV. That puts (0/−2) 4.94 eV below HSE06's conduction-band bottom.", "At a charge of −2, it has 8 O at 2.23 to 2.52 Å, where Hf had 8 O at 2.07 to 2.38 Å. At a charge of 0, it has 7 O at 2.22 to 2.47 Å, where Hf had 8 O at 2.07 to 2.38 Å (of which 1 O is now 2.71 Å away), and one O atom has moved 1.2 Å towards the defect's site, and two O have formed a bond of 1.42 Å.", "The defect's own relaxation in DD-RSH-CAM gained 0.08 eV at 0, 0.07 eV at −1 and 0.01 eV at −2.", "No run was made at a positive charge, since the search stops where PBEsol shows no level of the defect's own for more holes, so such a state isn't ruled out. The search stops at a charge of −2, though the defect may have room for more electrons. So a level may be missing where the Fermi level is high. Runs beyond it were made, but some didn't settle or moved atoms too far out for this cell."]}, "run_times": ["HSE06 single point, with a search for lower states, in our DFT code (60 atoms): 285 s on 8 vCPUs (AMD EPYC).", "HSE06 relaxation, with a search for lower states, in our DFT code, 4 runs (60 atoms): 189 to 2,514 s each on 8 vCPUs (AMD EPYC, Intel Xeon).", "HSE06 band edges of the host in our DFT code (6 atoms): 10 s on 16 vCPUs (AMD EPYC).", "HSE06 relaxation of the host's own cell in our DFT code (6 atoms): 26 s on 8 vCPUs (Intel Xeon).", "HSE06 band edges of the host in our DFT code (6 atoms): 33 s on 8 vCPUs (Intel Xeon).", "DD-RSH-CAM single point, with a search for lower states, in our DFT code (60 atoms): 470 s on 8 vCPUs (AMD EPYC).", "DD-RSH-CAM relaxation, with a search for lower states, in our DFT code, 4 runs (60 atoms): 292 to 1,691 s each on 8 vCPUs (AMD EPYC).", "DD-RSH-CAM band edges of the host in our DFT code (6 atoms): 11 s on 16 vCPUs (AMD EPYC).", "DD-RSH-CAM relaxation of the host's own cell in our DFT code (6 atoms): 35 s on 8 vCPUs (AMD EPYC).", "DD-RSH-CAM band edges of the host in our DFT code (6 atoms): 24 s on 8 vCPUs (AMD EPYC).", "HSE06 single point of a reference in our DFT code, 2 runs (2 atoms): 36 to 61 s each on 8 vCPUs (AMD EPYC).", "r²SCAN single point, with a search for lower states, in our DFT code, 3 runs (60 atoms): 32 to 50 s each on 8 vCPUs (AMD EPYC).", "r²SCAN single point of a reference in our DFT code, 2 runs (2 atoms): 3 to 7 s each on 8 vCPUs (AMD EPYC).", "G₀W₀ of the host in our DFT code (6 atoms): 6 s on 16 vCPUs (AMD EPYC).", "G₀W₀ of a doped supercell in our DFT code, 2 runs (60 atoms): 59 to 77 s each on 16 vCPUs (AMD EPYC)."]}